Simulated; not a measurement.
{"film": "amorphous Ga–Zn oxide (Ga:Zn = 1:5)", "defect": "an oxygen vacancy", "method": "Plane-wave PAW DFT in VASP 6.6.1, with the potentials In_d, Ga_d_GW, Zn, O and H, at 450 eV, in a periodic amorphous cell of about 72 metal atoms, made self-consistent at the one k-point (¼, ¼, ¼). Each run begins with a rough one in PBEsol, which in a charged cell gives a BRMIX warning, as it starts from neutral atoms. Every run is a single point at a structure that r²SCAN relaxed in our DFT code, in a cell that a learned potential had quenched. A defect's structure is a minimum from a search about one site. It needn't be the lowest there, nor its charge the stable one. The cell has one defect for about 100 O, and a uniform background cancels any charge. Its O are matched to the perfect film's by the least movement, which also names any vacant site, and a distance from the defect is from the nearest of that site and its H. r²SCAN and LAK are meta-GGAs, and HSE06 is a screened hybrid. A shift is a core electron's binding energy, as XPS sees it, less its element's mean in the perfect cell. An initial-state shift has no hole, and is that of the depth of r²SCAN's 1s level, for the metals too. A shift with the hole comes from the cost in total energy of taking an electron from one atom's O 1s, In 3d, Ga 2p or Zn 2p shell and out of the cell, while the valence electrons relax, without spin, and the atoms and the other core electrons are held. That cost less the 1s level's depth is set against its mean over eight O, or two atoms of that metal, drawn at random from the perfect cell, and the difference is added to the initial-state shift. A defect's cell is aligned with the perfect one on the levels of the half of the atoms that lie furthest from the defect. The atoms described are any hydroxyl's O, the nearest metal to any H on metal and, where electrons are trapped, the nearby metal or pair of metals whose spheres gain most s electrons in r²SCAN. Beside an H, those must also match the metals that hold the electrons in our DFT code. If that leaves no O or no metal, the most changed one is added, which is that within 4 Å whose 1s level the defect moves most, up or down. In, Ga and Zn count as bonded to O within 2.65, 2.35 and 2.5 Å, and to H within 2.45, 2.2 and 2.25, and H to O within 1.3.", "film's_making": "The film is modelled by 7 cubic, periodic and stoichiometric cells of 150 atoms, with no surface and no hydrogen of their own. A learned potential cooled each from a melt, at 30 K/ps from 1,900 to 700 K, at no pressure. Most compositions were cooled more slowly, but those like this one then tend to crystallise. 1 more of this film's cells was dropped for beginning to crystallise. r²SCAN relaxed the cells to zero pressure, though a cube keeps a shear stress of about 1 GPa, and aged them: it put a vacancy (neutral, and +2) or a proton at each O, or a hydride beside each metal atom, relaxed, undid that and relaxed again, and kept any form that was over 0.04 eV lower with no O–O or metal–metal bond. A wider search can still find lower ones. A sputtered or ALD film isn't made so, and its structure may differ.", "known_errors": "An initial-state shift can have the wrong sign beside a defect: in our first 450 or so defects, r²SCAN's hole added 0.4 to 1.0 eV at a hydroxyl, and took 0.3 to 1.0 eV from a metal with trapped electrons, 0.2 ± 0.1 from a hydride's metal and 0.1 ± 0.2 from an O beside a vacancy. Beside a charged defect that was alone, with no free carriers, the shifts would be roughly 0.2 eV higher for each positive charge and lower for each negative one, which can be 100% of them, and that isn't added. The few drawn atoms leave the zero of the shifts with a hole unsure by about 0.04 eV, or 8% of a shift of 0.5 eV. In five defects' cells, a cutoff of 600 eV or four k-points moved r²SCAN's shifts by at most 0.01 eV, or 2% of their mean size. Between gases, such shifts were within about 5% of those of PySCF with all electrons, though each metal had only two or three gases. No larger cell was tried, and no second code has repeated a film.", "lab_check": "Against hydroxyls' measured O 1s shifts in eight crystalline hydroxides and oxyhydroxides, r²SCAN's were 14% (0.16 eV) off on average, mostly too small, which passes our bar of 25%. LAK's and HSE06's were 12% off. In amorphous InGaZnO₄, ZnGa₂O₄ and ZnAl₂O₄, seven separations of O 1s from a metal's line, less the same in that metal's own oxide, were 92% (0.23 eV) off in r²SCAN, which misses that bar, though the sources themselves scatter by 0.1 to 0.3 eV. The shifts of metal–metal bonds in GaSe and InSe had the right sign and were 33% too small, but are too few for a test. No shift at a vacancy or a hydride was checked.", "series": "XPS shifts: oxygen vacancies in amorphous Ga–Zn oxide (Ga:Zn = 1:5)", "cell": {"name": "cell 2, site 108", "atoms_with_no_defect": "Ga12 Zn60 O78", "side_Å": 12.43, "film's_density_g/cm³": 5.27}, "charge": "0", "metals_about_the_vacant_site_in_the_perfect_film": "Zn4", "atoms_within_4_Å_of_the_defect_or_described_below,_by_their_numbers_in_this_cell,_xyz_in_Å": "the vacant site: 0.00 0.00 0.00; Zn 16: -0.38 -1.27 -0.75; Zn 69: 1.57 0.30 -0.08; Zn 43: 0.12 0.93 -2.05; O 108: -1.48 -1.58 0.89; Zn 20: -0.05 -0.91 2.19; O 117: 1.80 -0.05 1.89; O 77: -1.29 -0.68 -2.42; O 81: 0.22 -3.17 -0.87; O 100: -3.39 0.45 -0.44; O 93: 3.17 1.44 0.09; O 146: 0.94 -2.57 2.26; Zn 63: -3.38 -1.01 0.74; O 148: -0.30 2.81 -2.41; Zn 14: 1.55 -3.34 0.57; Zn 27: 2.43 1.74 2.31; O 123: 0.66 2.51 2.79; O 127: -0.99 3.69 0.23; O 132: 1.52 1.05 -3.42; Zn 33: -1.40 -3.45 1.15; O 114: -1.08 -0.33 3.73; Zn 48: -3.26 -0.13 -2.26; Zn 17: -0.86 1.58 3.55; O 90: 2.83 -2.06 -1.93", "atoms": [{"line": "O 1s of atom 146", "is": "the most changed O within 4 Å", "neighbours_(and_how_many_O_each_metal_has)": "Zn at 1.93 Å (4 O), Zn at 1.94 Å (4 O), Zn at 1.96 Å (4 O), Zn at 2.06 Å (5 O)", "from_the_defect_Å": 3.55, "in_the_perfect_film": "Zn at 1.95 Å (4 O), Zn at 1.95 Å (4 O), Zn at 1.98 Å (4 O), Zn at 2.06 Å (5 O)", "moved_from_there_Å": 0.41, "initial-state_shift_in_r²SCAN_eV": -0.46, "of_which_the_change_from_the_perfect_film_eV": -0.46, "shift_with_the_hole_eV": {"r²SCAN": -0.47, "LAK": -0.51, "HSE06": -0.51}}, {"line": "Zn 2p of atom 43", "is": "a metal with a share of the trapped electrons", "neighbours": "O at 1.97, 1.97 and 2.17 Å; nearest metal Zn at 2.53 Å", "from_the_defect_Å": 2.25, "in_the_perfect_film": "O at 1.95, 2.02, 2.05 and 2.12 Å; nearest metal Zn at 2.86 Å", "moved_from_there_Å": 0.52, "s_electrons_gained_in_r²SCAN": 0.06, "initial-state_shift_in_r²SCAN_eV": 0.66, "of_which_the_change_from_the_perfect_film_eV": 0.43, "shift_with_the_hole_eV": {"r²SCAN": 0.16, "LAK": 0.14, "HSE06": 0.11}}, {"line": "Zn 2p of atom 69", "is": "a metal with a share of the trapped electrons", "neighbours": "O at 1.96 and 2.01 Å; nearest metal Zn at 2.53 Å", "from_the_defect_Å": 1.6, "in_the_perfect_film": "O at 1.82, 1.92 and 1.93 Å; nearest metal Zn at 2.90 Å", "moved_from_there_Å": 0.38, "s_electrons_gained_in_r²SCAN": 0.06, "initial-state_shift_in_r²SCAN_eV": 1.37, "of_which_the_change_from_the_perfect_film_eV": 0.26, "shift_with_the_hole_eV": {"r²SCAN": 0.64, "LAK": 0.64, "HSE06": 0.59}}], "other_atoms_within_4_Å": {"columns": "the atom (and its neighbours), its distance from the defect in Å, its initial-state shift in r²SCAN, and the change in that from the perfect film, in eV", "rows": ["Zn 16 (3 O, was 4 O) 1.52 0.71 0.69", "O 108 (Zn4) 2.34 0.27 0.10", "Zn 20 (4 O) 2.37 0.15 -0.08", "O 117 (Zn4) 2.61 0.20 -0.14", "O 77 (GaZn3) 2.82 0.43 -0.11", "O 81 (Zn4) 3.30 0.10 0.00", "O 100 (Zn3) 3.45 -1.06 -0.12", "O 93 (GaZn3) 3.48 0.23 -0.15", "Zn 63 (4 O) 3.60 -0.50 0.02", "O 148 (GaZn2) 3.71 -0.38 -0.03", "Zn 14 (4 O) 3.73 -0.10 -0.06", "Zn 27 (4 O, was 3 O) 3.78 0.39 -0.15", "O 123 (Zn4) 3.81 0.10 -0.37", "O 127 (Ga2Zn) 3.82 0.13 -0.09", "O 132 (Zn4) 3.89 -0.52 -0.16", "Zn 33 (3 O, was 4 O) 3.90 0.67 0.47", "O 114 (Zn4) 3.90 0.35 0.01", "Zn 48 (4 O) 3.97 -0.73 -0.06", "Zn 17 (4 O) 3.98 0.23 -0.01", "O 90 (Zn3, was Zn4) 4.00 -0.55 -0.34"]}, "initial-state_shifts_in_r²SCAN_of_the_cell's_77_O": {"mean_change_from_the_perfect_film_of_the_13_within_4_Å_eV": -0.14, "greatest_eV": {"here": 0.71, "at_the_same_sites_in_the_perfect_film": 0.72}, "number_over_+0.8_eV": {"here": 0, "at_the_same_sites_in_the_perfect_film": 0}}, "mean_seconds_for_one_hole_on_16_vCPUs,_with_the_last_two_starting_from_r²SCAN's_orbitals": {"the start in PBEsol": 246, "r²SCAN": 297, "LAK": 344, "HSE06": 2690}, "run_times": ["r²SCAN ground state, with core levels and field gradients, in VASP, 2 runs (149 to 150 atoms): 541 to 635 s each on 16 vCPUs (AMD EPYC).", "single points with a core hole in r²SCAN, then LAK, then HSE06, in VASP, 3 runs (149 atoms): 2,883 to 3,949 s each on 16 vCPUs (AMD EPYC, Intel Xeon).", "LAK ground state, with core levels and field gradients, in VASP (149 atoms): 816 s on 16 vCPUs (Intel Xeon).", "HSE06 ground state, with core levels and field gradients, in VASP (149 atoms): 2,715 s on 16 vCPUs (Intel Xeon)."]}